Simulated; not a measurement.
{"formula": "Ga2O3", "crystal": "α-Ga2O3", "space_group": "R-3c", "property": "how much a point defect lowers the lattice thermal conductivity", "of": {"defect": "As on Ga's site", "site": "12c (0, 0, 0.1448)", "charge": 2, "unpaired_electrons": 0, "guest's_distance_from_that_site_in_r²SCAN_Å": 0.14, "masses_amu": {"As": 74.9, "Ga": 69.7}, "1e20_per_cm3_as_percent_of_the_atoms": 0.097}, "series": ["Defects on Ga's site in α-Ga2O3, at a charge of +2, as scatterers of heat", "As on Ga's site in α-Ga2O3, at each charge, as a scatterer of heat", "As on Ga's site in different crystals, at a charge of +2, as a scatterer of heat"], "method": {"programs": "VASP 6.6.1 for the forces, phono3py 4.13 for three-phonon scattering and the Boltzmann equation, FourPhonon 1.3 for four-phonon scattering, and our own scripts for the sum over the three lowest branches, isotope scattering (by Tamura's formula), relaxations, force constants and T-matrix", "steps": ["The defect's spin and starting structure were taken from a separate search of ours in VASP, among several structures. By that search's energies in r²SCAN, set against HSE06's band edges, this is its stable charge for Fermi levels from 0 to 3.44 eV above the valence-band top, in a gap of 4.64 eV.", "It was relaxed in r²SCAN in supercells of 80 and 160 sites, and from r²SCAN's structure in HSE06 and in PBEsol in 80, each at that method's own lattice constants, in a uniform background charge. Its distances and stretching constants are given for the large supercell in r²SCAN, and for the small one in the other two.", "In each of those, force constants were calculated for the guest and its first neighbours, and for any far-moved or spin-bearing atoms and their neighbours, by moves of ±0.02 Å, with symmetry used for equivalent atoms. In r²SCAN's small supercell that was done for the nearest 11 atoms, out to about the second neighbours, and every method takes the outer ones' part from there. HSE06 and PBEsol take the change from the small supercell to the large one from r²SCAN. Further out, to about 8 Å, the change in the force constants comes from the defect's strain and the pure crystal's third-order constants.", "Each phonon's rate of scattering is the T-matrix's, which holds to all orders for one defect in an endless crystal (after Mingo and others, 2010). It's averaged over the defect's orientations, multiplied by the concentration, and added to the phonon's other rates. A rate that is given for a frequency is a weighted mean over the phonons within about 12% of it, each scaled to it as the fourth power (or within about 20% and as the square, for the pure crystal's). So near a sharp resonance it can be far from the rate at that very frequency. Mass and bonds interfere, so their separate parts don't add up to the whole. A resonance here is a frequency at which one scattering channel's phase shift rises through an odd multiple of π/2, where that channel scatters as strongly as it can. It may be sharp or very broad, and is counted only if the shift goes on by at least 0.1π before it falls back. The shifts are found with the crystal's spectrum smoothed over about 0.2% of its highest frequency, so a resonance that needs a sharper feature of that spectrum, such as a flat band's edge, isn't counted. In 200 tests on coarser grids of frequencies and wavevectors, 96% gave the same result within 3%. In the others the lowest resonance moved by up to 60%, or was found on only one grid.", "The pure crystal was relaxed in each method, at 0 K and with no thermal expansion. HSE06's was relaxed in r²SCAN with the hybrid's change in the forces and stress added, as found in a supercell of 80 atoms.", "Its harmonic force constants come from moving each atom by ±0.02 Å, in r²SCAN in a supercell of 160 atoms. HSE06's and PBEsol's are those, plus the method's own difference from r²SCAN in 80 atoms. Each supercell has one k-point, away from Γ, and a cutoff of 420 eV. The dipoles' long-range part has VASP's Born charges in PBEsol, and the electronic permittivity in r²SCAN from our DFT code. It's multiplied by 1.05 in HSE06 and 0.90 in PBEsol, as fitted to their distant force constants.", "Its third- and fourth-order constants were fitted to the forces in small, randomly shaken supercells, in r²SCAN and in PBEsol. HSE06 has no fit of its own. It takes r²SCAN's, with the third order multiplied by 0.96, the ratio of the two methods' cubic forces in one shaken supercell.", "The conductivity is the lattice's alone, with three-phonon, four-phonon and natural isotope scattering, and is a mean over directions unless one is named. Relaxation times were summed over a mesh of 2,535 wavevectors, except in the three lowest branches, which our own script summed over 6,000 distinct ones that crowd towards Γ. There the three- and four-phonon rates are interpolated, with the three-phonon ones near Γ calculated on meshes two and four times as fine. For longer waves than were calculated, both are taken to fall as the square of the frequency. What the full solution of the Boltzmann equation adds to the relaxation times' result was taken from a mesh of 441 wavevectors, and the tunnelling between branches was added."], "known_error": "This method missed our pass mark against measurements at 300 K. For 11 impurities that give few free carriers, r²SCAN's added thermal resistivity is typically off by a factor of 1.6, either way, where the mark was 1.5. The worst three are off by 2.5 to 3, and the conductivity itself typically by 22%. Of 21 pairs of their samples that differ clearly, 15 are in the right order. A twelfth impurity gave no result. No oxide is in that check. It's much worse for dopants that give free carriers. For five in Si, 3C-SiC and GaN, the measured added resistivity is typically four times r²SCAN's, and can be far more, probably because the carriers' own scattering is left out. So these values aren't those of a crystal with that many free carriers. The change in the force constants is cut off beyond the nearest atoms, in every method alike. Against r²SCAN's own forces for a frozen sound wave, on ten dopants, that put the bonds' part of the scattering off by about 10% in the middle of the acoustic band, and by a typical factor of 1.5 (2.7 at worst) at the lowest frequencies tested, either way. Against published calculations of 12 defects, r²SCAN's added resistivity is within 40% for nine. For three shallow dopants it's about two to four times smaller than theirs, which we haven't explained."}, "results": {"r²SCAN": {"mean_conductivity_at_300_K_without_free_carriers_W_per_m_K": {"pure": 16.2, "1e17 per cm³": 16.2, "1e18 per cm³": 16.2, "1e19 per cm³": 16.1, "1e20 per cm³": 15.2, "1e21 per cm³": 11.4}, "defects_per_cm3_that_lower_it_by": {"a tenth": 1.9e+20, "half": "over 1e21"}, "with_1e20_defects_per_cm3": {"fall_at_300_K_percent": 5.9, "added_thermal_resistivity_at_300_K_m_K_per_kW": 3.8, "conductivity_at_300_K_with_part_of_the_scattering_W_per_m_K": {"the change of mass alone": 16.2, "the change of the bonds alone": 15.2}, "other_conductivities_W_per_m_K": {"across c, at 300 K": {"pure": 16.4, "with_defects": 15.5}, "along c, at 300 K": {"pure": 15.7, "with_defects": 14.7}, "at 200 K": {"pure": 28.0, "with_defects": 25.2}, "at 400 K": {"pure": 11.6, "with_defects": 11.1}, "at 600 K": {"pure": 7.45, "with_defects": 7.28}, "with boundaries that limit free paths to 20 nm, at 300 K": {"pure": 5.98, "with_defects": 5.62}, "with boundaries that limit free paths to 100 nm, at 300 K": {"pure": 9.24, "with_defects": 8.58}, "with boundaries that limit free paths to 1000 nm, at 300 K": {"pure": 13.1, "with_defects": 12.2}}, "below_which_half_of_the_heat_is_carried_by_relaxation_times_at_300_K": {"frequency_THz": {"pure": 2.6}, "free_path_nm": {"pure": 65}}, "mean_scattering_rates_of_phonons_at_300_K_per_ns": {"1.5 THz": {"by_the_defects": 0.53, "by_their_mass_alone": 0.0014, "by_their_bonds_alone": 0.53, "in_the_pure_crystal": 40}, "2 THz": {"by_the_defects": 2.2, "by_their_mass_alone": 0.0051, "by_their_bonds_alone": 2.2, "in_the_pure_crystal": 70}, "3 THz": {"by_the_defects": 22, "by_their_mass_alone": 0.04, "by_their_bonds_alone": 22, "in_the_pure_crystal": 180}, "4 THz": {"by_the_defects": 62, "by_their_mass_alone": 0.29, "by_their_bonds_alone": 61, "in_the_pure_crystal": 370}, "6 THz": {"by_the_defects": 48, "by_their_mass_alone": 0.51, "by_their_bonds_alone": 48, "in_the_pure_crystal": 420}, "8 THz": {"by_the_defects": 84, "by_their_mass_alone": 0.67, "by_their_bonds_alone": 84, "in_the_pure_crystal": 850}}}, "lowest_resonance": {"frequency_THz": 4.1}, "the_guest's_neighbours": [{"to": "3 O", "distance_Å": 1.81, "stretching_constant_eV_per_Å2": 10.1}, {"to": "3 O", "distance_Å": 1.91, "stretching_constant_eV_per_Å2": 3.5}], "Ga's_neighbours_in_the_pure_crystal": [{"to": "3 O", "distance_Å": 1.93, "stretching_constant_eV_per_Å2": 6.8}, {"to": "3 O", "distance_Å": 2.07, "stretching_constant_eV_per_Å2": 1.5}], "principal_stiffnesses_against_moving_that_atom_alone_eV_per_Å2": {"As": [31.0, 34.6, 34.6], "Ga in the pure crystal": [15.2, 19.5, 19.5]}}, "HSE06": {"mean_conductivity_at_300_K_without_free_carriers_W_per_m_K": {"pure": 14.6, "1e17 per cm³": 14.6, "1e18 per cm³": 14.6, "1e19 per cm³": 14.5, "1e20 per cm³": 13.7, "1e21 per cm³": 10.2}, "defects_per_cm3_that_lower_it_by": {"a tenth": 1.9e+20, "half": "over 1e21"}, "with_1e20_defects_per_cm3": {"fall_at_300_K_percent": 5.9, "added_thermal_resistivity_at_300_K_m_K_per_kW": 4.3, "conductivity_at_300_K_with_part_of_the_scattering_W_per_m_K": {"the change of mass alone": 14.6, "the change of the bonds alone": 13.7}, "other_conductivities_W_per_m_K": {"across c, at 300 K": {"pure": 14.7, "with_defects": 13.8}, "along c, at 300 K": {"pure": 14.4, "with_defects": 13.5}, "at 200 K": {"pure": 24.8, "with_defects": 22.3}, "at 400 K": {"pure": 10.4, "with_defects": 10.0}, "at 600 K": {"pure": 6.83, "with_defects": 6.66}, "with boundaries that limit free paths to 20 nm, at 300 K": {"pure": 5.68, "with_defects": 5.35}, "with boundaries that limit free paths to 100 nm, at 300 K": {"pure": 8.57, "with_defects": 7.97}, "with boundaries that limit free paths to 1000 nm, at 300 K": {"pure": 11.9, "with_defects": 11.1}}, "below_which_half_of_the_heat_is_carried_by_relaxation_times_at_300_K": {"frequency_THz": {"pure": 2.6}, "free_path_nm": {"pure": 58}}, "mean_scattering_rates_of_phonons_at_300_K_per_ns": {"1.5 THz": {"by_the_defects": 0.66, "by_their_mass_alone": 0.0015, "by_their_bonds_alone": 0.66, "in_the_pure_crystal": 47}, "2 THz": {"by_the_defects": 2.8, "by_their_mass_alone": 0.0053, "by_their_bonds_alone": 2.8, "in_the_pure_crystal": 82}, "3 THz": {"by_the_defects": 32, "by_their_mass_alone": 0.044, "by_their_bonds_alone": 31, "in_the_pure_crystal": 220}, "4 THz": {"by_the_defects": 63, "by_their_mass_alone": 0.33, "by_their_bonds_alone": 62, "in_the_pure_crystal": 420}, "6 THz": {"by_the_defects": 50, "by_their_mass_alone": 0.51, "by_their_bonds_alone": 51, "in_the_pure_crystal": 470}, "8 THz": {"by_the_defects": 87, "by_their_mass_alone": 0.65, "by_their_bonds_alone": 88, "in_the_pure_crystal": 980}}}, "lowest_resonance": {"frequency_THz": 4.1}, "the_guest's_neighbours": [{"to": "3 O", "distance_Å": 1.81, "stretching_constant_eV_per_Å2": 10.7}, {"to": "3 O", "distance_Å": 1.9, "stretching_constant_eV_per_Å2": 4.1}], "Ga's_neighbours_in_the_pure_crystal": [{"to": "3 O", "distance_Å": 1.92, "stretching_constant_eV_per_Å2": 6.3}, {"to": "3 O", "distance_Å": 2.08, "stretching_constant_eV_per_Å2": 1.1}], "principal_stiffnesses_against_moving_that_atom_alone_eV_per_Å2": {"As": [33.2, 36.8, 36.8], "Ga in the pure crystal": [14.7, 19.1, 19.1]}}, "PBEsol": {"mean_conductivity_at_300_K_without_free_carriers_W_per_m_K": {"pure": 15.1, "1e17 per cm³": 15.1, "1e18 per cm³": 15.1, "1e19 per cm³": 15.0, "1e20 per cm³": 14.3, "1e21 per cm³": 10.8}, "defects_per_cm3_that_lower_it_by": {"a tenth": 2.1e+20, "half": "over 1e21"}, "with_1e20_defects_per_cm3": {"fall_at_300_K_percent": 5.4, "added_thermal_resistivity_at_300_K_m_K_per_kW": 3.8, "conductivity_at_300_K_with_part_of_the_scattering_W_per_m_K": {"the change of mass alone": 15.1, "the change of the bonds alone": 14.3}, "other_conductivities_W_per_m_K": {"across c, at 300 K": {"pure": 15.4, "with_defects": 14.6}, "along c, at 300 K": {"pure": 14.4, "with_defects": 13.6}, "at 200 K": {"pure": 26.0, "with_defects": 23.7}, "at 400 K": {"pure": 10.8, "with_defects": 10.4}, "at 600 K": {"pure": 6.99, "with_defects": 6.84}, "with boundaries that limit free paths to 20 nm, at 300 K": {"pure": 5.72, "with_defects": 5.39}, "with boundaries that limit free paths to 100 nm, at 300 K": {"pure": 8.75, "with_defects": 8.17}, "with boundaries that limit free paths to 1000 nm, at 300 K": {"pure": 12.3, "with_defects": 11.5}}, "below_which_half_of_the_heat_is_carried_by_relaxation_times_at_300_K": {"frequency_THz": {"pure": 2.5}, "free_path_nm": {"pure": 62}}, "mean_scattering_rates_of_phonons_at_300_K_per_ns": {"1.5 THz": {"by_the_defects": 0.51, "by_their_mass_alone": 0.0017, "by_their_bonds_alone": 0.51, "in_the_pure_crystal": 43}, "2 THz": {"by_the_defects": 2.1, "by_their_mass_alone": 0.006, "by_their_bonds_alone": 2.1, "in_the_pure_crystal": 75}, "3 THz": {"by_the_defects": 25, "by_their_mass_alone": 0.052, "by_their_bonds_alone": 24, "in_the_pure_crystal": 200}, "4 THz": {"by_the_defects": 55, "by_their_mass_alone": 0.41, "by_their_bonds_alone": 55, "in_the_pure_crystal": 380}, "6 THz": {"by_the_defects": 53, "by_their_mass_alone": 0.54, "by_their_bonds_alone": 54, "in_the_pure_crystal": 420}, "8 THz": {"by_the_defects": 88, "by_their_mass_alone": 0.64, "by_their_bonds_alone": 89, "in_the_pure_crystal": 940}}}, "lowest_resonance": {"frequency_THz": 3.9}, "the_guest's_neighbours": [{"to": "3 O", "distance_Å": 1.83, "stretching_constant_eV_per_Å2": 9.2}, {"to": "3 O", "distance_Å": 1.93, "stretching_constant_eV_per_Å2": 3.7}], "Ga's_neighbours_in_the_pure_crystal": [{"to": "3 O", "distance_Å": 1.93, "stretching_constant_eV_per_Å2": 6.1}, {"to": "3 O", "distance_Å": 2.08, "stretching_constant_eV_per_Å2": 1.3}], "principal_stiffnesses_against_moving_that_atom_alone_eV_per_Å2": {"As": [29.3, 32.5, 32.5], "Ga in the pure crystal": [13.8, 18.0, 18.0]}}}, "agreement": "At 300 K, 1e20 of these defects per cm³ lower the mean conductivity by 5.9% in r²SCAN, 5.9% in HSE06 and 5.4% in PBEsol. So the methods agree closely on the added resistivity, whose largest value is 1.14 times the smallest. Beside that of the Ga that it replaces, the guest's mean stiffness is 85% higher in r²SCAN, 102% higher in HSE06 and 90% higher in PBEsol. In every method the change of the bonds alone scatters more than that of mass. The lowest resonance is at 4.1 THz in r²SCAN, 4.1 THz in HSE06 and 3.9 THz in PBEsol.", "structure": {"host": {"cell_in_Å": {"r²SCAN": {"a": 4.996, "c": 13.465}, "HSE06": {"a": 4.986, "c": 13.454}, "PBEsol": {"a": 5.004, "c": 13.452}}, "sites_in_r²SCAN": [["Ga", "12c", 0.0, 0.0, 0.1448], ["O", "18e", 0.3033, 0.0, 0.25]], "starting_structure": "a measured one from the Crystallography Open Database"}, "the_guest's_place_in_r²SCAN_as_fractions_of_the_cell": [0.0, 0.0, 0.155], "nearby_atoms_in_r²SCAN_in_Å_from_the_guest_with_x_along_a_and_y_in_the_plane_of_a_and_b": [["As", 0.0, 0.0, 0.0], ["O", 0.86, 1.34, -0.87], ["O", -1.59, 0.07, -0.87], ["O", 0.73, -1.41, -0.87], ["O", 1.45, 0.02, 1.24], ["O", -0.74, 1.25, 1.24], ["O", -0.71, -1.27, 1.24], ["Ga", 0.0, 0.0, 2.86], ["Ga", -2.54, 1.47, 0.45], ["Ga", 0.0, -2.94, 0.45], ["Ga", 2.55, 1.47, 0.45]]}, "notes": {"on all the methods": ["These values are for this defect alone, spread at random, with no clusters or precipitates. The higher concentrations may be far more than the crystal can dissolve.", "A charged defect comes with free carriers or with other defects that balance its charge, and their own scattering is left out, as is any heat that carriers conduct. For a shallow dopant, the free carriers can scatter more than the dopant does.", "The charge's pull on the ions is included only within the supercell. In 16 tests in r²SCAN, carrying it on to 11 Å by Coulomb's law typically raised the added resistivity by about 10% (from −4 to +21%), so it's probably a little low here, unless other charges screen that pull. The rates at the lowest frequencies typically rose by half, and at most nearly threefold, while some others fell. In 56 more tests it moved the lowest resonance by over 10% in about a tenth, and at most by a factor of two.", "Spin–orbit coupling is left out.", "In r²SCAN, the added resistivity at 1e20 per cm³ changes by 1.1% without the finest mesh of wavevectors, by relaxation times, and by 2% if the second neighbours' own force constants come from the strain alone.", "One of the pure crystal's shear moduli can be found from its long waves in two ways, which elasticity requires to agree. As speeds of sound, they differ by 13% in r²SCAN, probably from errors in the supercell's most distant force constants. ", "The pure crystal's own force constants and scattering rates were calculated once beforehand, in 842 core-hours, which the runs below leave out.", "VASP prints its BRMIX warning once in a charged cell's first, rough run, since that starts from neutral atoms' density. That one is harmless."]}, "run_times": ["r²SCAN relaxation in VASP (80 atoms): 881 s on 16 vCPUs (Intel Xeon).", "r²SCAN force constants in VASP, 2 runs (80 atoms): 704 to 3,135 s each on 16 vCPUs (AMD EPYC).", "the change in the force constants, and the supercell's stability, 4 runs: 1 to 2 s each on 4 vCPUs (AMD EPYC).", "r²SCAN relaxation in VASP (160 atoms): 1,664 s on 32 vCPUs (Intel Xeon).", "r²SCAN force constants in VASP, 3 runs (160 atoms): 2,490 to 3,384 s each on 32 vCPUs (AMD EPYC, Intel Xeon).", "the T-matrix, and the Boltzmann equation in phono3py, 3 runs: 145 to 218 s each on 16 vCPUs (AMD EPYC).", "the scattering's phase shifts, for any resonances, 3 runs: 67 to 71 s each on 16 vCPUs (Intel Xeon).", "HSE06 relaxation in VASP (80 atoms): 1,109 s on 32 vCPUs (AMD EPYC).", "HSE06 force constants in VASP, 3 runs (80 atoms): 2,098 to 3,968 s each on 32 vCPUs (AMD EPYC).", "PBEsol relaxation in VASP (80 atoms): 240 s on 16 vCPUs (AMD EPYC).", "PBEsol force constants in VASP (80 atoms): 1,005 s on 16 vCPUs (AMD EPYC)."]}